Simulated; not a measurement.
{"formula": "Ba6Rh2Ag", "space_group": "P-31m", "property": "relaxed structure and formation energy", "method": {"name": "r²SCAN", "program": "dft", "known_error": "On alloys and other crystals with few anions or none in our tests, it missed measured formation enthalpies by 0.05 eV per atom and volumes by 1.5% on average. Its competing phases and elements may have used any of our builds. Put on one zero, their energies agreed within 0.13 meV per atom in nine of ten, but about one magnetic run in fifty ended in another state."}, "notes": ["A learned potential took the relaxation's first steps, and DFT finished it. No distortion of lower symmetry was looked for, except any that an order of spins or orbitals brings, so the crystal may be unstable against one.", "The hull is built from a list of measured and predicted phases of these elements, in the same method. Most of those were relaxed by a learned potential and then loosely by DFT, which in a few left the potential's cell as it was.", "In our tests the cohesive energies of 22 transition metals missed by 0.4 eV per atom on average, and a compound carries its elements' errors in proportion.", "The states at the Fermi level are averaged over about 0.1 eV.", "The formation energy is relative to bcc Ba, fcc Rh and fcc Ag.", "Our list of phases has no other structure of this formula, so none was compared."], "caution": "Some of these results are doubtful; see the notes after them.", "values": {"formation_energy_eV_per_atom": -0.214, "energy_above_hull_meV_per_atom": 21, "cohesive_energy_eV_per_atom": 3.1, "band_gap_eV": 0.0, "states_at_fermi_level_per_eV_per_atom": 0.64, "unenhanced_sommerfeld_coefficient_mJ_per_K2_per_mol_of_atoms": 1.52, "density_g_per_cm3": 4.68, "volume_Å3_per_atom": 44.81, "magnetic_order": "ferromagnetic", "kind_of_order_is_decided_in_this_method": false, "net_moment_μB_per_formula_unit": 0.33, "dimensions_of_bonding": 3, "is_polar": false, "nearest_neighbours_Å": {"Ba–Rh": 3.06, "Ba–Ag": 3.46}, "neighbours": {"Ba": "2 Rh at 3.06 Å (95° apart) and 1 Ag at 3.46 Å", "Rh": "6 Ba at 3.06 Å [octahedron, angles 85 to 92°]", "Ag": "6 Ba at 3.46 Å [octahedron, angles 87 to 93°]"}, "lowest_mixture_of_other_formulas": [{"formula": "Ba3Rh", "space_group": "C2/m", "share_of_atoms": 0.778, "formation_energy_eV_per_atom": -0.224, "structure_is_by_analogy": true}, {"formula": "BaAg2", "space_group": "P6/mmm", "share_of_atoms": 0.167, "formation_energy_eV_per_atom": -0.291, "structure_is_from": "the Materials Project"}, {"formula": "BaRh", "space_group": "R-3m", "share_of_atoms": 0.056, "formation_energy_eV_per_atom": -0.223, "structure_is_from": "Alexandria"}], "energy_above_that_mixture_meV_per_atom": 21}, "structure": {"cell": {"a": 7.803, "c": 7.649}, "sites": [["Ba", "6k", 0.3513, 0, 0.2239], ["Rh", "2c", "1/3", "2/3", 0], ["Ag", "1b", 0, 0, 0.5]], "relaxed_in": "r²SCAN", "before_relaxation": {"source": "a calculated one from the Alexandria database", "space_group": "P-31m", "cell": {"a": 7.879, "c": 7.662}, "sites": [["Ba", "6k", 0.3505, 0, 0.2272], ["Rh", "2c", "1/3", "2/3", 0], ["Ag", "1b", 0, 0, 0.5]]}}, "notes_on_the_results": {"notes": ["The BaAg₂ in the mixture lies 7 meV per atom below a measured form, which is in space group Imma (COD 2009180).", "The relaxed crystal is itself among the listed phases, one from Alexandria.", "The magnetic order is undecided, since no order with opposed spins was tried. DFT often gives a metal weak moments that the real one lacks, so this one's may not be real."]}, "run_times": {"relaxation_and_ground_state": ["The learned potential PET-MAD, first guess at the structure, which DFT may not use (9 atoms): 13 s on 4 vCPUs (AMD EPYC).", "r²SCAN single point, 4 runs (9 atoms): from 10 s (96 k-points, light settings) to 28 s (96 k-points, spin-polarised, light settings) on 4 vCPUs (AMD EPYC), summing to 78 s.", "r²SCAN relaxation, 4 runs (9 atoms): from 14 s (7×7×7 k-mesh, 4 steps) to 68 s (7×7×7 k-mesh, spin-polarised, 4 steps) on 16 vCPUs (AMD EPYC), summing to 2.2 min.", "r²SCAN single point with band energies (9 atoms, 7×7×7 k-mesh, bands at 106 k-points, spin-polarised): 44 s on 16 vCPUs (AMD EPYC).", "Together these used 54 vCPU-minutes."]}}